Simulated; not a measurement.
{"material": "amorphous NdScO₃ on Si", "family": "amorphous insulators on silicon, germanium and other cubic channels", "design": {"channel": "Si", "host": "Nd", "guest": "Sc", "share": 0.5, "nitrogen": 0}, "what": "one cell of amorphous NdScO₃", "formula": "Nd20Sc20O60", "method": "Quenched from the melt with the learned potential PET-MAD, which also gave the vibrations, and relaxed with its cell in r²SCAN (our DFT code). The gap with vibrations is from one snapshot, so its difference from the gap at rest is noisy. A gap is at Γ. It passes over one filled level for every 20 anions, and up to as many empty ones that are spread over fewer than ten atoms. The optical permittivity is from r²SCAN in VASP.", "check_against_measurements": {"summary": "This method failed its check, against internal photoemission from one group on 12 channels and photoemission from seven groups on silicon. Between channels, a change in the insulator's conduction edge over the channel's valence edge was 0.68 eV off (root mean square), where 0.5 was allowed and predicting no change gives 0.70. A change of insulator was 0.69 eV off for electrons, against 0.64, and 0.87 for holes, against 0.92. Without silica, both were about twice as far off as predicting no change. Against internal photoemission, the conduction edges of insulators other than silica lay 0.5 eV too low on silicon, on average, and 0.5 eV too high on germanium. Barriers for holes were 0.7 eV too high on average, and Al₂O₃'s and HfO₂'s on silicon 0.9 to 2.3 eV too high. Nine of the alloy channels weren't compared, SiGe among them. The channel's gap, which the barrier for electrons subtracts, is unchecked, as are the density, the permittivity and the bonds.", "properties": {}}, "known_limit": "Where our DFT code holds a lanthanide's 4f shell in the core, it uses pslibrary's PAW files with an added f projector. That projector was set by agreement with VASP, so a repeat in VASP isn't wholly independent.", "caveats": ["The learned potential treated Nd as La. DFT has Nd with its 4f shell in the core, so the edges leave out any 4f levels.", "By our own rule, a cell is partly crystallised if its cations' strongest Bragg peak is over half a perfect crystal's. Glassy ones have 0.15 to 0.4 of it, and some lie between.", "The hybrid's gaps of these glasses can miss those of real films by about 2 eV either way. Silica's is 9.9 eV against a measured 8.9 (Afanas'ev and Stesmans, 2000)."], "quench_ps": 13.8, "partly_crystallised": true, "density_g_cm3": 5.423, "optical_permittivity_zz": 4.2, "gap_ev": {"r2scan": 4.17, "hse06": 5.25, "dielectric_dependent_pbe0": 5.887, "dielectric_dependent_pbe0_with_vibrations": 5.545}, "cations": {"Nd": {"anions_around": 6.95, "median_bond_angstrom": 2.427}, "Sc": {"anions_around": 5.65, "median_bond_angstrom": 2.098}}, "largest_force_left_ev_angstrom": 0.038, "structure_from_learned_potential": {"lattice_angstrom": [[11.466, 0.0, 0.0], [0.0, 11.466, 0.0], [0.0, 0.0, 11.466]], "sites_fractional": [["O", 0.856, 0.7481, 0.7892], ["Sc", 0.7226, 0.7437, 0.2354], ["O", 0.1947, 0.7018, 0.0819], ["O", 0.5996, 0.9308, 0.3995], ["Nd", 0.9798, 0.9524, 0.1639], ["Sc", 0.3154, 0.0874, 0.679], ["O", 0.354, 0.5159, 0.7695], ["Sc", 0.2714, 0.0858, 0.2054], ["O", 0.6175, 0.6794, 0.383], ["O", 0.0931, 0.4298, 0.8368], ["Nd", 0.479, 0.1929, 0.013], ["O", 0.0261, 0.1408, 0.794], ["Sc", 0.5474, 0.5256, 0.4582], ["O", 0.3948, 0.818, 0.3829], ["O", 0.6023, 0.5592, 0.856], ["Nd", 0.0091, 0.6052, 0.725], ["Nd", 0.8613, 0.1717, 0.9029], ["Nd", 0.226, 0.595, 0.4641], ["O", 0.3275, 0.9092, 0.1741], ["Nd", 0.7231, 0.4008, 0.6995], ["O", 0.5544, 0.0514, 0.9013], ["O", 0.1108, 0.4613, 0.0869], ["Sc", 0.6981, 0.8412, 0.7422], ["Nd", 0.6753, 0.9487, 0.0257], ["O", 0.5678, 0.0723, 0.1722], ["O", 0.3882, 0.7338, 0.9105], ["O", 0.6221, 0.3377, 0.1123], ["O", 0.8412, 0.8356, 0.3526], ["O", 0.3951, 0.9525, 0.5809], ["Sc", 0.7225, 0.472, 0.2249], ["Sc", 0.4867, 0.9351, 0.2622], ["O", 0.8239, 0.6026, 0.2916], ["Nd", 0.0781, 0.3071, 0.2221], ["O", 0.8537, 0.3619, 0.2483], ["O", 0.9155, 0.4228, 0.6536], ["O", 0.3449, 0.3391, 0.9465], ["O", 0.5694, 0.308, 0.8579], ["O", 0.9434, 0.9562, 0.5492], ["O", 0.477, 0.1782, 0.6689], ["Sc", 0.786, 0.6752, 0.4674], ["Nd", 0.9301, 0.4449, 0.4481], ["Nd", 0.429, 0.4002, 0.2089], ["Nd", 0.3413, 0.7065, 0.2217], ["O", 0.7608, 0.2124, 0.7279], ["O", 0.8283, 0.7987, 0.0989], ["O", 0.5986, 0.4063, 0.3339], ["Sc", 0.0442, 0.082, 0.4743], ["O", 0.3854, 0.5289, 0.3474], ["Nd", 0.1767, 0.2061, 0.9325], ["Sc", 0.4155, 0.3452, 0.7646], ["O", 0.0866, 0.4885, 0.3301], ["O", 0.194, 0.0871, 0.5545], ["O", 0.6558, 0.7841, 0.9146], ["O", 0.8275, 0.0718, 0.1068], ["O", 0.0005, 0.2637, 0.021], ["O", 0.1023, 0.1075, 0.1837], ["O", 0.7385, 0.1189, 0.4205], ["Sc", 0.0308, 0.8127, 0.4474], ["Nd", 0.2506, 0.8807, 0.9833], ["O", 0.0503, 0.9434, 0.978], ["O", 0.2866, 0.2613, 0.21], ["O", 0.4339, 0.6448, 0.5507], ["Nd", 0.0021, 0.9233, 0.7825], ["O", 0.5649, 0.8017, 0.1519], ["O", 0.1842, 0.8026, 0.5438], ["Sc", 0.6527, 0.4301, 0.9645], ["O", 0.5273, 0.4382, 0.6276], ["Nd", 0.3155, 0.7969, 0.7095], ["Sc", 0.5352, 0.678, 0.9898], ["O", 0.2516, 0.9757, 0.7934], ["Sc", 0.9803, 0.43, 0.964], ["O", 0.536, 0.7731, 0.6985], ["O", 0.8097, 0.3881, 0.909], ["O", 0.7234, 0.7972, 0.5685], ["Sc", 0.6243, 0.1129, 0.7538], ["O", 0.3788, 0.0581, 0.3526], ["O", 0.9577, 0.6628, 0.5184], ["Nd", 0.0294, 0.624, 0.1804], ["O", 0.6926, 0.5822, 0.0796], ["Sc", 0.2759, 0.935, 0.4479], ["O", 0.2667, 0.2467, 0.7427], ["O", 0.6509, 0.9997, 0.626], ["O", 0.1345, 0.7492, 0.797], ["O", 0.426, 0.5648, 0.0861], ["O", 0.3052, 0.0874, 0.0292], ["Sc", 0.8065, 0.6916, 0.9565], ["Nd", 0.2582, 0.5428, 0.9467], ["Sc", 0.4958, 0.5938, 0.7137], ["Nd", 0.7338, 0.1914, 0.2393], ["O", 0.1302, 0.7264, 0.3229], ["Nd", 0.0865, 0.3033, 0.6585], ["O", 0.7287, 0.5192, 0.5208], ["O", 0.7848, 0.9832, 0.837], ["O", 0.1297, 0.4878, 0.5883], ["O", 0.0178, 0.253, 0.4477], ["Sc", 0.769, 0.9528, 0.4849], ["Nd", 0.5359, 0.1098, 0.4849], ["O", 0.9502, 0.6016, 0.9717], ["Sc", 0.5324, 0.7985, 0.5103], ["O", 0.1053, 0.9617, 0.366]]}, "structure_after_r2scan": {"lattice_angstrom": [[11.103, -0.415, -0.219], [-0.415, 11.533, 0.142], [-0.219, 0.142, 11.364]], "sites_fractional": [["O", 0.89, 0.7786, 0.7771], ["Sc", 0.7261, 0.7236, 0.2086], ["O", 0.1698, 0.7148, 0.0742], ["O", 0.6006, 0.9206, 0.3901], ["Nd", 0.963, 0.9506, 0.159], ["Sc", 0.3371, 0.1008, 0.6776], ["O", 0.4334, 0.5648, 0.8525], ["Sc", 0.2678, 0.0746, 0.2215], ["O", 0.596, 0.6664, 0.3908], ["O", 0.1099, 0.4114, 0.8494], ["Nd", 0.4872, 0.1939, 0.0108], ["O", 0.0383, 0.1366, 0.7766], ["Sc", 0.5124, 0.5183, 0.4656], ["O", 0.3765, 0.8103, 0.3936], ["O", 0.7057, 0.5471, 0.8217], ["Nd", 0.0064, 0.602, 0.7223], ["Nd", 0.8784, 0.1396, 0.9031], ["Nd", 0.2186, 0.6132, 0.4713], ["O", 0.3267, 0.9058, 0.1706], ["Nd", 0.7105, 0.3829, 0.6973], ["O", 0.5209, 0.0592, 0.878], ["O", 0.1013, 0.469, 0.0976], ["Sc", 0.7243, 0.8495, 0.7221], ["Nd", 0.6286, 0.9341, 0.992], ["O", 0.571, 0.0627, 0.1515], ["O", 0.4088, 0.7935, 0.9332], ["O", 0.6124, 0.3343, 0.1211], ["O", 0.846, 0.8293, 0.3352], ["O", 0.4069, 0.9618, 0.5862], ["Sc", 0.6948, 0.4517, 0.2424], ["Sc", 0.4934, 0.9331, 0.249], ["O", 0.8126, 0.593, 0.2947], ["Nd", 0.0644, 0.3167, 0.2393], ["O", 0.8417, 0.3613, 0.2657], ["O", 0.9161, 0.4164, 0.6619], ["O", 0.3491, 0.3466, 0.9768], ["O", 0.5669, 0.3305, 0.8652], ["O", 0.9571, 0.9649, 0.5191], ["O", 0.5072, 0.183, 0.6417], ["Sc", 0.7709, 0.6601, 0.4596], ["Nd", 0.9226, 0.4443, 0.4547], ["Nd", 0.395, 0.4042, 0.2021], ["Nd", 0.3162, 0.7103, 0.2239], ["O", 0.7647, 0.2051, 0.7458], ["O", 0.8557, 0.7659, 0.0921], ["O", 0.5536, 0.401, 0.3416], ["Sc", 0.0474, 0.1, 0.4323], ["O", 0.355, 0.5299, 0.3522], ["Nd", 0.1816, 0.2071, 0.9362], ["Sc", 0.4133, 0.3839, 0.8011], ["O", 0.0758, 0.5003, 0.3361], ["O", 0.1912, 0.0819, 0.5621], ["O", 0.6557, 0.7548, 0.9021], ["O", 0.8039, 0.0377, 0.0743], ["O", 0.0179, 0.2477, 0.0386], ["O", 0.9629, 0.1236, 0.2676], ["O", 0.7434, 0.1167, 0.3985], ["Sc", 0.0169, 0.8079, 0.4364], ["Nd", 0.2396, 0.8947, 0.9842], ["O", 0.062, 0.9929, 0.9936], ["O", 0.2539, 0.2484, 0.2335], ["O", 0.4218, 0.6461, 0.5716], ["Nd", 0.0591, 0.9521, 0.7073], ["O", 0.5653, 0.7938, 0.1489], ["O", 0.1666, 0.8207, 0.557], ["Sc", 0.6771, 0.4312, 0.9711], ["O", 0.5104, 0.4537, 0.6524], ["Nd", 0.3466, 0.8015, 0.7263], ["Sc", 0.5161, 0.6732, 0.0008], ["O", 0.2551, 0.9733, 0.7849], ["Sc", 0.9832, 0.4091, 0.9667], ["O", 0.5524, 0.7842, 0.6935], ["O", 0.8113, 0.3365, 0.9517], ["O", 0.734, 0.7918, 0.5543], ["Sc", 0.6308, 0.0918, 0.7396], ["O", 0.3939, 0.0538, 0.3449], ["O", 0.954, 0.6566, 0.5159], ["Nd", 0.0078, 0.6212, 0.1776], ["O", 0.6679, 0.5729, 0.0926], ["Sc", 0.2789, 0.937, 0.4571], ["O", 0.2884, 0.2537, 0.7507], ["O", 0.6783, 0.9955, 0.6058], ["O", 0.177, 0.7039, 0.805], ["O", 0.39, 0.5796, 0.0978], ["O", 0.3041, 0.0952, 0.0459], ["Sc", 0.8207, 0.6929, 0.9232], ["Nd", 0.2316, 0.5674, 0.9507], ["Sc", 0.5506, 0.6092, 0.7304], ["Nd", 0.7624, 0.1749, 0.2122], ["O", 0.1158, 0.7379, 0.3176], ["Nd", 0.0962, 0.3088, 0.6602], ["O", 0.7167, 0.5016, 0.5182], ["O", 0.7487, 0.9821, 0.8347], ["O", 0.1418, 0.5015, 0.609], ["O", 0.0351, 0.2716, 0.4618], ["Sc", 0.7734, 0.9504, 0.4597], ["Nd", 0.5541, 0.1071, 0.47], ["O", 0.9459, 0.578, 0.9406], ["Sc", 0.5308, 0.7899, 0.502], ["O", 0.1408, 0.9891, 0.3309]]}, "run_times": ["r²SCAN and HSE06 on the channel's crystal in our DFT code (8 atoms): 26 s on 16 vCPUs (Intel Xeon).", "melt, quench and vibrations of the glass with PET-MAD, 6 runs (100 atoms): 2,525 to 7,124 s each on 4 vCPUs (AMD EPYC).", "r²SCAN relaxation of the glass in our DFT code, 6 runs (100 atoms): 123 to 867 s each on 16 vCPUs (AMD EPYC, Intel Xeon).", "levels of the glass in our DFT code, once with HSE06 and twice with dielectric-dependent PBE0, 6 runs (100 atoms): 252 to 1,923 s each on 16 vCPUs (AMD EPYC).", "melt and quench of the insulator on the channel with PET-MAD, 10 runs (214 atoms): 1,047 to 3,923 s each on 16 vCPUs (AMD EPYC).", "r²SCAN relaxation of the stack in our DFT code, 10 runs (214 atoms): 173 to 305 s each on 16 vCPUs (AMD EPYC, Intel Xeon)."]}